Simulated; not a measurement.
{"formula": "Ac2HfN2Se2", "space_group": "I4/mmm", "property": "relaxed structure and formation energy", "method": {"name": "r²SCAN", "program": "dft", "known_error": "On compounds other than oxides and halides in our tests, it missed measured formation enthalpies by 0.06 eV per atom and volumes by 1.6% on average."}, "notes": ["A learned potential took the relaxation's first steps, and DFT finished it. No distortion of lower symmetry was looked for, except any that an order of spins or orbitals brings, so the crystal may be unstable against one.", "The values with spin–orbit coupling rest on a further run, with no atom moved. All the others leave it out.", "The hull is built from a list of measured and predicted phases of these elements, in the same method. Most of those were relaxed by a learned potential and then loosely by DFT, which in a few left the potential's cell as it was.", "In our tests the cohesive energies of 22 transition metals missed by 0.4 eV per atom on average, and a compound carries its elements' errors in proportion.", "Our list of phases has no other structure of this formula, so none was compared.", "Actinium has no stable isotope, so this crystal is radioactive.", "The gap in r²SCAN is typically 20 to 30% too narrow, by our tests.", "With spin–orbit coupling a gap in r²SCAN is usually too narrow, so it needn't be nearer the real one than the gap without."], "values": {"formation_energy_eV_per_atom": -2.081, "energy_above_hull_meV_per_atom": 3, "cohesive_energy_eV_per_atom": 6.09, "band_gap_eV": 1.49, "gap_is_direct": false, "least_direct_gap_eV": 1.5, "density_g_per_cm3": 9.05, "volume_Å3_per_atom": 21.46, "magnetic_order": "none", "formation_energy_with_spin_orbit_eV_per_atom": -2.076, "band_gap_with_spin_orbit_eV": 1.29, "least_direct_gap_with_spin_orbit_eV": 1.33, "dimensions_of_bonding": 3, "is_polar": false, "nearest_neighbours_Å": {"Hf–N": 2.18, "Hf–Se": 2.77, "Ac–N": 2.84}, "neighbours": {"Ac": "4 N at 2.84 Å and 5 Se (4 at 3.22 and 1 at 3.33 Å)", "Hf": "4 N at 2.18 Å and 2 Se at 2.77 Å [HfN₄Se₂ octahedron]", "N": "2 Hf at 2.18 Å (180° apart) and 4 Ac at 2.84 Å", "Se": "1 Hf at 2.77 Å and 5 Ac (4 at 3.22 and 1 at 3.33 Å)"}, "shortest_distances_of_other_pairs_Å": {"Ac–Hf": 3.58, "Ac–Ac": 3.63}, "lowest_mixture_of_other_formulas": [{"formula": "Ac3NSe3", "space_group": "Pnma", "share_of_atoms": 0.667, "formation_energy_eV_per_atom": -2.19, "structure_is_by_analogy": true}, {"formula": "Hf3N4", "space_group": "Pnma", "share_of_atoms": 0.333, "formation_energy_eV_per_atom": -1.873, "structure_is_from": "the Materials Project"}], "energy_above_that_mixture_meV_per_atom": 3}, "structure": {"cell": {"a": 4.355, "c": 15.842}, "sites": [["Ac", "4e", 0, 0, 0.3854], ["Hf", "2a", 0, 0, 0], ["N", "4c", 0, 0.5, 0], ["Se", "4e", 0, 0, 0.1749]], "relaxed_in": "r²SCAN", "before_relaxation": {"source": "a calculated one from the Alexandria database", "space_group": "I4/mmm", "cell": {"a": 4.361, "c": 15.876}, "sites": [["Ac", "4e", 0, 0, 0.3857], ["Hf", "2a", 0, 0, 0], ["N", "4c", 0, 0.5, 0], ["Se", "4e", 0, 0, 0.1753]]}}, "notes_on_the_results": {"notes": ["Through its 4 N and 5 Se, Ac shares faces with 5 Ac and 4 Hf, edges with 4 Ac, and corners with 8 Ac and 1 Hf. Through its 4 N and 2 Se, Hf shares faces with 8 Ac, and corners with 2 Ac and 4 Hf (Hf–N–Hf 180°).", "The formation energy is relative to fcc Ac, hcp Hf, N₂ molecules and trigonal Se.", "No moments survive from a start with parallel spins.", "The band gap is indirect, from Γ to the zone-boundary point k = (0, 0, 1). The least direct gap lies at Γ. Here k is in the reciprocal axes of the conventional cell."]}, "run_times": {"relaxation_and_ground_state": ["The learned potential PET-MAD, first guess at the structure, which DFT may not use (7 atoms): 10 s on 4 vCPUs (AMD EPYC).", "r²SCAN single point, 3 runs (7 atoms): from 6 s (243 k-points) to 11 s (75 k-points) on 4 vCPUs, summing to 27 s.", "r²SCAN relaxation (7 atoms, 64 k-points, 6 steps): 16 s on 4 vCPUs (AMD EPYC).", "r²SCAN single point with band energies, 2 runs (7 atoms, 64 k-points): 12 s (bands at 6 k-points) and 20 s (bands at 54 k-points) on 4 vCPUs (Intel Xeon).", "r²SCAN+SOC single point with band energies (7 atoms, 75 k-points, bands at 8 k-points): 77 s on 4 vCPUs (Intel Xeon).", "r²SCAN+SOC single point with band energies (7 atoms, 75 k-points, with a search for the band edges over many further k-points): 43 s on 16 vCPUs (Intel Xeon).", "Together these used 22 vCPU-minutes."]}}